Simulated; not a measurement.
{"step": "Rh(acac)(cod)* → Rh(cyclo[CH2CH2CHCHCH2CHCHCH])(acac)* + H*", "covered_by": "H*, 20 in the cell, or 11.2 a nm²", "abbreviations": {"acac": "acetylacetonate, C5H7O2", "cod": "1,5-cyclooctadiene, C8H12"}, "face": "Rh(211)", "about": "Part of a network of reactions for the thermal atomic layer deposition of Rh on itself. The slab was cut from the crystal at rev-vdW-DF2's lattice (a = 3.811 Å), and is 8.4 Å thick, with its lowest 50% of atoms held. It has (111) terraces three atoms wide, between (100) steps. In rev-vdW-DF2's tests of this slab with Cl, CO and an adatom, a finer k-mesh than the energies' moved an energy of adsorption by up to 0.02 eV (1.3%), a wider cell (where the site was the same) by 0.006 eV (0.4%), and more held layers by 0.03 eV (1.7%), where the percentages are of those energies' mean size. The clean slab has no moment in rev-vdW-DF2, but r²SCAN+rVV10 has a magnetic state that is 2 meV an atom lower, which isn't used.", "method": "Plane-wave PAW DFT in our DFT code. rev-vdW-DF2 made the structures and vibrations, from starts that learned potentials proposed, and r²SCAN+rVV10, optB88-vdW and RPBE are single points on those structures. optB88-vdW is close kin to rev-vdW-DF2, so their agreement shows little. RPBE has no dispersion, so it binds large fragments too weakly, to the slab and to each other. A star marks what is adsorbed. Energies are electronic, with no zero-point energy unless they say so. PET-MAD ran with D3 dispersion. The slab is Rh120, with its lowest 60 atoms held, in a cell of 1.78 nm² by 27.5 Å, with a dipole correction. Its k-mesh is 2×2 shifted for structures and 2×2 shifted for energies, which are extrapolated from a Gaussian smearing of 0.2 eV. Each energy had a search for lower electronic states. rev-vdW-DF2's also tested for a magnet, and the other methods have spin only where it found one. In a bond or a structure the slab's atoms are marked (s) and the layer's (l), and z is from the slab's highest atom under the layer alone. Atoms count as bonded within 1.22 times the sum of their covalent radii plus 0.1 Å, and hollows of different stacking aren't told apart. Wavenumbers are with the slab held still, so by the reduced mass the stretch of a bond to one of its atoms is too low, by up to about half where that atom is much the lighter. The layer is held still too, so the stretch of a heavy atom's bond to one of its light atoms can be several times too low. The layer's copies are spectators, and whatever the equation names is added to them. Every structure has that same count, which stay whole on the slab but are arranged anew, and its energy is taken against the layer alone, as its own search arranged it, which needn't be the lowest way. What is added can squeeze the spectators into the rest of a small cell, which can cost more than on a wide face at this coverage. Only a metal atom that is added, bare or in a complex, may bond to spectators, and not if one of its ligands is their like. Any other bond to one counts as another species, and so as another step. Whether such a layer would form, or last at a process's temperature, isn't tested here. Each reactant and product is at its lowest found, in a cell of its own with the whole layer. But Rh(acac)(cod)* was sought by landing the free molecule, so a lower form may lie behind a barrier. A path may pass through such a form, and the values still count from the given one.", "the_layer_alone_in_rev-vdW-DF2": {"copies_by_their_bonds": {"H to 2 Rh": 10, "H to 3 Rh": 10}}, "search": "The learned potential PET-MAD began 18 scans and 40 guesses with the bonds half made, tried tops in 80 further arrangements of the spectators, and refined the lowest. A further search put DFT's top on the clean face among the spectators. DFT tried only the lowest few paths, and a lower one may exist. Moves between sites, of the spectators too, are taken to be faster than the step.", "known_errors": ["Against 15 barriers of small molecules on Ru, Rh, Ir and NiAl, derived from measurements (three are those of functionals that match molecular beams, one of them RPBE), the mean absolute error was 0.41 eV (46% of the mean size) in rev-vdW-DF2, 0.50 (55%) in r²SCAN+rVV10, 0.35 (39%) in optB88-vdW and 0.16 (18%) in RPBE. On average rev-vdW-DF2 put the 7 from the gas 0.56 eV (77%) too low, the 5 splittings on the surface 0.29 eV (31%) too low and the 3 recombinations 0.28 eV (22%) too high. In rev-vdW-DF2, 29 differences between them of over 0.2 eV (0.87 on average) were 58% off, and 86% had the right sign. So rev-vdW-DF2 missed our pass mark (0.2 eV and 25%, with differences under 50% off and 85% right in sign). RPBE met it. Trends between faces are barely tested. No measured case had a halogen, a precursor or a large ligand, or was on Mo or a silicide.", "In all 26 whole reactions that were checked against tabulated enthalpies (of metal halides, carbonyls and RuO₄), all four methods put the way from the gaseous precursor to the film too far uphill, by a mean 1.6 to 1.9 eV a molecule (47% to 57% of the mean size). Their spread doesn't show this error, and how it's shared among the steps is unknown.", "That check is of clean faces. Among spectators only two values were checked, water's binding among O on Ru and CO's barrier to burning among O on Rh (with 0.44 of a layer, against the measured 0.5), and the mean absolute error was 0.18 eV (20% of the mean size) in rev-vdW-DF2, 0.33 (37%) in r²SCAN+rVV10, 0.18 (21%) in optB88-vdW and 0.27 (30%) in RPBE. These are too few for a pass.", "A lower arrangement may exist. A fragment that is no step's reactant has seldom had such a start.", "Of 161 random states and tops on covered faces, a search twice as long from another seed found one lower by over 0.1 eV for 29 (18%), by 1.12 eV at most, and only a higher one for 25. It found one for 1 of the 2 that had none.", "In 14 random cases with no spin in the narrower cells, VASP's r²SCAN+rVV10 gave the saddles' heights over their two ends within 0.008 eV of this program's on average (1.0% of their mean size), and 0.04 eV at worst."], "outcome": "The top is a saddle that was converged on DFT's forces, with a negative curvature along its mode. DFT relaxations from its two sides gave the structures before and after it. Those could stop at 0.05 eV/Å, so either may be a shelf and no true minimum.", "top_above_the_reactants_eV": {"covered": {"rev-vdW-DF2": 1.0, "r²SCAN+rVV10": 1.02, "optB88-vdW": 0.97, "RPBE": 0.68, "range": "0.34 eV, 37% of their mean size (0.05 eV without RPBE)"}, "clean": {"rev-vdW-DF2": 0.4, "r²SCAN+rVV10": 0.38, "optB88-vdW": 0.51, "RPBE": 0.5}}, "top_above_the_free_molecule_eV": {"covered": {"rev-vdW-DF2": -1.23, "r²SCAN+rVV10": -2.04, "optB88-vdW": -1.09, "RPBE": 2.05, "range": "4.09 eV, 255% of their mean size (0.95 eV without RPBE)", "signs": "differ, but only by RPBE's"}, "clean": {"rev-vdW-DF2": -3.11, "r²SCAN+rVV10": -3.87, "optB88-vdW": -2.95, "RPBE": 0.34}}, "rise_of_the_top_from_the_clean_face_eV": {"rev-vdW-DF2": 1.88, "r²SCAN+rVV10": 1.83, "optB88-vdW": 1.86, "RPBE": 1.71, "range": "0.17 eV, 9% of their mean size (0.05 eV without RPBE)", "signs": "agree"}, "rates": {"about": "By transition-state theory, at kT/h over the highest in free energy of the top and the two sides, with no tunnelling, diffusion or count of equivalent paths. Where two fragments meet, a constant is per site, and is to be multiplied by both coverages. The adsorbate's atoms vibrate harmonically on a rigid slab, with imaginary modes and those under 50 cm⁻¹ raised to that, which understates the entropy of what is loosely bound. They leave out the layer's own vibrations and the entropy of its arrangements. The products apart have no energy here, so no rise to them is counted.", "°C": [200, 300, 400], "forward": {"rev-vdW-DF2_zero_point_change_to_the_top_eV": -0.13, "rev-vdW-DF2_prefactor_over_the_top_at_300_°C_per_s": "6.3e+12", "log10_rate_constant_per_s": {"rev-vdW-DF2": [3.5, 5.2, 6.3], "r²SCAN+rVV10": [3.2, 4.9, 6.2], "optB88-vdW": [3.8, 5.4, 6.6], "RPBE": [6.9, 8.0, 8.8], "range": [3.7, 3.1, 2.6], "range_without_RPBE": [0.6, 0.5, 0.4]}}, "from_the_gas": {"about": "Of an ideal gas that is trapped at every collision, and then either leaves or takes this step, on 15 sites a nm². It assumes a free way to where the path begins, which may be a ready hole in the layer, so the real chance may be orders of magnitude lower.", "collisions_per_site_and_s_at_10_Pa": [4600.0, 4200.0, 3800.0], "log10_chance_per_collision_if_the_way_in_is_free": {"rev-vdW-DF2": [0.0, 0.0, 0.0], "r²SCAN+rVV10": [0.0, 0.0, 0.0], "optB88-vdW": [0.0, 0.0, 0.0], "RPBE": [-27.1, -23.5, -21.0], "range": [27.1, 23.5, 21.0], "range_without_RPBE": [0.0, 0.0, 0.0]}}}, "in_rev-vdW-DF2": {"apart": {"Rh(acac)(cod)*": "Rh to 5 Rh; C to 1 Rh (×3); O to 1 Rh (×2); C to 2 Rh; H to 1 Rh", "H*": "H to 2 Rh"}, "along_the_path": {"before": {"eV_against_the_top_on_the_structures_mesh": -0.3, "parting_C23–H25_Å": 1.14, "bonded": "C to 1 Rh (×3); O to 1 Rh; H to 1 Rh"}, "top": {"eV_against_the_top_on_the_structures_mesh": 0.0, "parting_C23–H25_Å": 1.55, "bonded": "C to 1 Rh (×4); O to 1 Rh; H to 2 Rh"}, "after": {"eV_against_the_top_on_the_structures_mesh": -0.18, "parting_C23–H25_Å": 2.14, "bonded": "C to 1 Rh (×4); O to 1 Rh; H to 2 Rh"}}, "at_the_top": {"bonds_to_the_slab_Å": {"C6–Rh(s)": [2.37], "C8–Rh(s)": [2.17], "C10–Rh(s)": [2.18], "O15–Rh(s)": [2.15], "C23–Rh(s)": [2.21], "H25–Rh(s)": [1.72, 1.89]}, "own_bonds_Å": {"C2–C6": 1.51, "Rh1–O7": 2.05, "C6–O7": 1.29, "C6–C8": 1.44, "C8–C10": 1.46, "C10–C11": 1.51, "Rh1–O15": 2.08, "C10–O15": 1.34, "Rh1–C16": 2.11, "Rh1–C18": 2.16, "C16–C18": 1.41, "C18–C20": 1.51, "C20–C23": 1.52, "Rh1–C26": 2.12, "C23–C26": 1.5, "Rh1–C28": 2.11, "C26–C28": 1.42, "C28–C30": 1.52, "C16–C33": 1.51, "C30–C33": 1.54}, "bader_charge_e": -0.07, "bader_charges_e": {"Rh1": 0.68, "C2": 0.01, "C6": 0.7, "O7": -1.08, "C8": -0.11, "C10": 0.55, "C11": 0.02, "O15": -1.02, "C16": -0.06, "C18": -0.11, "C20": 0.03, "C23": -0.11, "C26": -0.08, "C28": -0.07, "C30": 0.05, "C33": 0.05}, "work_function_eV": {"the_layer_alone": 5.7, "with_it": 4.3}, "wavenumbers_cm-1": "626i 41 55 64 81 97 110 121 129 161 176 185 189 210 229 248 253 272 281 288 335 340 353 380 391 429 439 448 460 483 537 552 568 599 647 652 677 716 763 805 812 819 835 859 864 873 882 890 941 952 963 978 983 992 997 1000 1003 1039 1069 1133 1138 1160 1166 1184 1199 1208 1224 1262 1283 1286 1314 1333 1340 1343 1347 1362 1366 1397 1408 1411 1416 1420 1422 1428 1452 1454 1460 2650 2795 2896 2899 2917 2917 2930 2954 2961 2972 2981 2991 2995 3025 3030 3034 3038 3039", "to_the_nearest_spectators_Å": ["H21–H(l) 2.26", "H14–H(l) 2.44", "H5–H(l) 2.44"], "structure_Å": "Rh1 0.00 0.00 2.37; C2 2.85 -3.21 2.92; H3 2.91 -3.09 4.02; H4 3.85 -3.44 2.54; H5 2.16 -4.04 2.72; C6 2.30 -1.93 2.34; O7 1.02 -1.77 2.49; C8 3.24 -0.89 1.97; H9 4.29 -1.16 2.09; C10 2.99 0.54 1.97; C11 4.12 1.45 2.39; H12 4.23 1.39 3.49; H13 3.90 2.49 2.12; H14 5.07 1.15 1.93; O15 1.77 1.06 2.13; C16 -0.56 1.66 3.55; H17 0.34 2.29 3.64; C18 -1.27 1.75 2.33; H19 -0.89 2.48 1.60; C20 -2.74 1.41 2.21; H21 -3.18 2.08 1.43; H22 -3.29 1.68 3.14; C23 -2.99 -0.05 1.85; H24 -3.97 -0.41 2.25; H25 -2.57 -0.01 0.36; C26 -1.88 -0.97 2.26; H27 -1.77 -1.89 1.66; C28 -1.40 -0.99 3.60; H29 -0.89 -1.91 3.91; C30 -1.95 -0.12 4.71; H31 -1.92 -0.68 5.66; H32 -3.01 0.11 4.53; C33 -1.12 1.17 4.86; H34 -0.27 0.98 5.54; H35 -1.72 1.97 5.34; Rh(s) 2.68 -1.66 0.02; Rh(s) 2.15 0.99 0.01; Rh(s) -4.23 -0.33 0.04; Rh(s) -2.11 0.11 -1.47; H(l) -4.58 3.79 0.99; H(l) 5.03 0.19 -0.31; H(l) 1.47 -4.63 0.45"}}, "notes": ["The two faces' tops are bound in unlike ways, so their difference includes a change of path.", "In RPBE the reactant lies above the free molecule at this structure, so barriers and rates from that state mean little there."], "doubts": ["The barrier to getting through the layer from the gas has no estimate here, and may be what limits this step."], "run_times": ["a search for a fragment's layers with the learned potential PET-MAD (162 atoms): 3,652 s on 16 vCPUs (AMD EPYC).", "anneals by molecular dynamics, and relaxations with a learned potential, and not DFT (140 atoms): 106 s on one shared H100.", "relaxations with a learned potential, and not DFT (140 atoms): 1 s on one shared H100.", "rev-vdW-DF2 relaxation of a slab in our DFT code, 4 runs (140 atoms): 114 to 231 s each on 16 vCPUs (AMD EPYC).", "rev-vdW-DF2 single point on a slab in our DFT code, with a search for lower electronic states, 4 runs (140 to 175 atoms): 77 to 1,601 s each on 16 vCPUs (AMD EPYC, Intel Xeon).", "a search for a fragment's poses with the learned potential PET-MAD (155 atoms): 2,779 s on 16 vCPUs (AMD EPYC).", "a search for a step's saddles with the learned potential PET-MAD, 3 runs (155 to 175 atoms): 989 to 3,124 s each on 16 vCPUs (AMD EPYC, Intel Xeon).", "a search for a fragment's poses among spectators with the learned potential PET-MAD (175 atoms): 2,094 s on 16 vCPUs (AMD EPYC).", "rev-vdW-DF2 search for a saddle and its ends in our DFT code, with the learned potential PET-MAD choosing the steps (175 atoms): 3,118 s on 16 vCPUs (AMD EPYC).", "r²SCAN+rVV10 single point on a slab in our DFT code, with a search for lower electronic states, 2 runs (140 to 175 atoms): 224 to 443 s each on 16 vCPUs (AMD EPYC, Intel Xeon).", "optB88-vdW single point on a slab in our DFT code, with a search for lower electronic states, 2 runs (140 to 175 atoms): 86 to 162 s each on 16 vCPUs (AMD EPYC, Intel Xeon).", "RPBE single point on a slab in our DFT code, with a search for lower electronic states, 2 runs (140 to 175 atoms): 63 to 74 s each on 16 vCPUs (AMD EPYC).", "rev-vdW-DF2 force constants of an adsorbate by finite differences in our DFT code, 6 runs (175 atoms): 1,717 to 3,803 s each on 16 vCPUs (AMD EPYC, Intel Xeon)."]}